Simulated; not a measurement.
{"material": "amorphous Ta₀.₇In₀.₃O₂.₂ on 4H-SiC", "family": "amorphous insulators on GaN and silicon carbide", "design": {"channel": "4H-SiC", "host": "Ta", "guest": "In", "share": 0.3, "nitrogen": 0}, "what": "one periodic stack of amorphous Ta₀.₇In₀.₃O₂.₂ and 4H-SiC(0001), with two interfaces", "formula": "In9Ta21C120H24O78Si120", "method": "Quenched from the melt with the learned potential PET-MAD, and partly relaxed in r²SCAN with the channel's inner planes held. The barriers use this stack's line-up, HSE06 edges for the channel, and dielectric-dependent PBE0 edges for the vibrating glass. The channel is two mirrored halves, whose backs are capped with hydrogen and face each other across a gap.", "check_against_measurements": {"summary": "Barriers for holes were compared with 18 photoemission values from three groups, mostly of simple oxides on GaN. A change of insulator within one group's values was 0.63 eV off, against 1.03 eV for predicting no change, but among the metal oxides alone it was hardly better than predicting no change. Barriers for electrons failed the same check (1.6 eV off, no better than no change), and oxynitrides, the interface's own dipole and the other properties are unchecked.", "properties": {"barrier for holes": {"bar": "missed, with an error in a change of 0.63 eV, where 0.5 was allowed and predicting no change gives 1.03", "least_change_taken_as_resolved": "0.65 eV"}}, "failed": {"barrier for electrons": "an error in a change of 1.63 eV, against a bar of 0.50 and 1.60 for predicting no change"}}, "known_limit": "Against 12 measured cases on GaN and SiC, ten of this method's conduction edges were within about 0.8 eV, as often high as low. MgO's was about 3 eV too low, and that of an oxide of Al and Ti 1.5 eV too high. So a change in the barrier for electrons between insulators was no better than predicting none.", "caveats": ["By our own rule, a cell is partly crystallised if its cations' strongest Bragg peak is over half a perfect crystal's. Glassy ones have 0.15 to 0.4 of it, and some lie between.", "The hybrid's gaps of these glasses can miss those of real films by about 2 eV either way. Silica's is 9.9 eV against a measured 8.9 (Afanas'ev and Stesmans, 2000), and MgO's barriers on GaN are 2.3 eV for holes and 0.1 for electrons, against a measured 1.2 and 2.8 (Supardan and colleagues, 2019)."], "quench_ps": 13.8, "partly_crystallised": false, "strongest_bragg_peak_of_the_cations": 0.304, "barriers_ev": {"electrons": 0.21, "holes": 2.065}, "r2scan_gap_at_one_k_point_ev": 1.974, "largest_force_left_ev_angstrom": 0.342, "structure_from_learned_potential": {"lattice_angstrom": [[9.228, 5.328, 0.0], [-9.228, 5.328, 0.0], [0.0, 0.0, 45.318]], "sites_fractional": [["Si", 0.0028, 0.5032, 0.6044], ["Si", 0.1675, 0.8373, 0.6049], ["Si", 0.0051, 0.0052, 0.6049], ["Si", 0.1646, 0.3342, 0.6044], ["Si", 0.3354, 0.6693, 0.6049], ["Si", 0.3337, 0.1728, 0.6053], ["Si", 0.4975, 0.4995, 0.6035], ["Si", 0.6662, 0.8349, 0.605], ["Si", 0.5021, 0.0046, 0.6048], ["Si", 0.6665, 0.3324, 0.6061], ["Si", 0.8375, 0.6748, 0.6054], ["Si", 0.8333, 0.1711, 0.6041], ["C", 0.1692, 0.6707, 0.5912], ["C", 0.3344, 0.0046, 0.5917], ["C", 0.168, 0.1707, 0.5903], ["C", 0.3314, 0.5013, 0.5906], ["C", 0.5007, 0.836, 0.591], ["C", 0.5017, 0.3353, 0.5911], ["C", 0.6669, 0.6682, 0.5912], ["C", 0.8345, 0.0021, 0.5921], ["C", 0.6674, 0.1688, 0.5901], ["C", 0.834, 0.5033, 0.5925], ["C", 0.0028, 0.8382, 0.5903], ["C", 0.0004, 0.336, 0.5902], ["Si", 0.1672, 0.6674, 0.5494], ["Si", 0.3334, 0.001, 0.5496], ["Si", 0.1669, 0.1672, 0.5491], ["Si", 0.3326, 0.5, 0.5491], ["Si", 0.5001, 0.8338, 0.5493], ["Si", 0.5004, 0.3333, 0.5494], ["Si", 0.6669, 0.6669, 0.5494], ["Si", 0.8334, 0.0001, 0.5497], ["Si", 0.6667, 0.1671, 0.5491], ["Si", 0.8332, 0.5004, 0.5499], ["Si", 0.0006, 0.8342, 0.5491], ["Si", 0.0001, 0.3338, 0.549], ["C", 0.1667, 0.5, 0.5354], ["C", 0.3333, 0.8333, 0.5354], ["C", 0.1667, 1.0, 0.5354], ["C", 0.3333, 0.3333, 0.5354], ["C", 0.5, 0.6667, 0.5354], ["C", 0.5, 0.1667, 0.5354], ["C", 0.6667, 0.5, 0.5354], ["C", 0.8333, 0.8333, 0.5354], ["C", 0.6667, 1.0, 0.5354], ["C", 0.8333, 0.3333, 0.5354], ["C", 0.0, 0.6667, 0.5354], ["C", 0.0, 0.1667, 0.5354], ["Si", 0.1667, 0.5, 0.4936], ["Si", 0.3333, 0.8333, 0.4936], ["Si", 0.1667, 1.0, 0.4936], ["Si", 0.3333, 0.3333, 0.4936], ["Si", 0.5, 0.6667, 0.4936], ["Si", 0.5, 0.1667, 0.4936], ["Si", 0.6667, 0.5, 0.4936], ["Si", 0.8333, 0.8333, 0.4936], ["Si", 0.6667, 1.0, 0.4936], ["Si", 0.8333, 0.3333, 0.4936], ["Si", 0.0, 0.6667, 0.4936], ["Si", 0.0, 0.1667, 0.4936], ["C", 0.1667, 0.6667, 0.4797], ["C", 0.3333, 0.0, 0.4797], ["C", 0.1667, 0.1667, 0.4797], ["C", 0.3333, 0.5, 0.4797], ["C", 0.5, 0.8333, 0.4797], ["C", 0.5, 0.3333, 0.4797], ["C", 0.6667, 0.6667, 0.4797], ["C", 0.8333, 0.0, 0.4797], ["C", 0.6667, 0.1667, 0.4797], ["C", 0.8333, 0.5, 0.4797], ["C", 0.0, 0.8333, 0.4797], ["C", 0.0, 0.3333, 0.4797], ["Si", 0.1667, 0.6667, 0.438], ["Si", 0.3333, 0.0, 0.438], ["Si", 0.1667, 0.1667, 0.438], ["Si", 0.3333, 0.5, 0.438], ["Si", 0.5, 0.8333, 0.438], ["Si", 0.5, 0.3333, 0.438], ["Si", 0.6667, 0.6667, 0.438], ["Si", 0.8333, 0.0, 0.438], ["Si", 0.6667, 0.1667, 0.438], ["Si", 0.8333, 0.5, 0.438], ["Si", 0.0, 0.8333, 0.438], ["Si", 0.0, 0.3333, 0.438], ["C", 1.0, 0.5, 0.4243], ["C", 0.1667, 0.8333, 0.4243], ["C", 0.0, 0.0, 0.4243], ["C", 0.1667, 0.3333, 0.4243], ["C", 0.3333, 0.6667, 0.4243], ["C", 0.3333, 0.1667, 0.4243], ["C", 0.5, 0.5, 0.4243], ["C", 0.6667, 0.8333, 0.4243], ["C", 0.5, 1.0, 0.4243], ["C", 0.6667, 0.3333, 0.4243], ["C", 0.8333, 0.6667, 0.4243], ["C", 0.8333, 0.1667, 0.4243], ["Si", 1.0, 0.5, 0.3825], ["Si", 0.1667, 0.8333, 0.3825], ["Si", 0.0, 0.0, 0.3825], ["Si", 0.1667, 0.3333, 0.3825], ["Si", 0.3333, 0.6667, 0.3825], ["Si", 0.3333, 0.1667, 0.3825], ["Si", 0.5, 0.5, 0.3825], ["Si", 0.6667, 0.8333, 0.3825], ["Si", 0.5, 1.0, 0.3825], ["Si", 0.6667, 0.3333, 0.3825], ["Si", 0.8333, 0.6667, 0.3825], ["Si", 0.8333, 0.1667, 0.3825], ["C", 0.1667, 0.6667, 0.3686], ["C", 0.3333, 0.0, 0.3686], ["C", 0.1667, 0.1667, 0.3686], ["C", 0.3333, 0.5, 0.3686], ["C", 0.5, 0.8333, 0.3686], ["C", 0.5, 0.3333, 0.3686], ["C", 0.6667, 0.6667, 0.3686], ["C", 0.8333, 0.0, 0.3686], ["C", 0.6667, 0.1667, 0.3686], ["C", 0.8333, 0.5, 0.3686], ["C", 0.0, 0.8333, 0.3686], ["C", 0.0, 0.3333, 0.3686], ["H", 0.1667, 0.6667, 0.3449], ["H", 0.3333, 0.0, 0.3449], ["H", 0.1667, 0.1667, 0.3449], ["H", 0.3333, 0.5, 0.3449], ["H", 0.5, 0.8333, 0.3449], ["H", 0.5, 0.3333, 0.3449], ["H", 0.6667, 0.6667, 0.3449], ["H", 0.8333, 0.0, 0.3449], ["H", 0.6667, 0.1667, 0.3449], ["H", 0.8333, 0.5, 0.3449], ["H", 0.0, 0.8333, 0.3449], ["H", 0.0, 0.3333, 0.3449], ["Si", 0.0004, 0.5043, 0.0007], ["Si", 0.1661, 0.8358, 0.0008], ["Si", 0.0022, 0.0046, 0.0004], ["Si", 0.1682, 0.338, 0.9988], ["Si", 0.3318, 0.6706, 0.0013], ["Si", 0.332, 0.1668, 0.0], ["Si", 0.5011, 0.5026, 0.9989], ["Si", 0.6678, 0.8353, 0.0015], ["Si", 0.5023, 0.9964, 0.0001], ["Si", 0.6646, 0.3315, 0.9999], ["Si", 0.8329, 0.6667, 0.9998], ["Si", 0.832, 0.1653, 0.9995], ["C", 0.1651, 0.6699, 0.0149], ["C", 0.3349, 0.0007, 0.0134], ["C", 0.1686, 0.171, 0.0139], ["C", 0.3352, 0.5024, 0.0132], ["C", 0.5006, 0.8334, 0.0153], ["C", 0.4991, 0.3347, 0.0131], ["C", 0.6671, 0.6661, 0.0135], ["C", 0.8355, 0.0022, 0.0145], ["C", 0.6663, 0.1667, 0.0137], ["C", 0.8307, 0.4993, 0.0138], ["C", 0.9986, 0.8345, 0.0137], ["C", 0.9998, 0.3353, 0.0129], ["Si", 0.1663, 0.6674, 0.056], ["Si", 0.3337, 1.0, 0.0554], ["Si", 0.1671, 0.1678, 0.0554], ["Si", 0.3339, 0.5001, 0.0552], ["Si", 0.5001, 0.8336, 0.0561], ["Si", 0.4996, 0.3337, 0.0552], ["Si", 0.6666, 0.6662, 0.0554], ["Si", 0.8339, 0.0006, 0.0557], ["Si", 0.6668, 0.1667, 0.0554], ["Si", 0.8327, 0.4997, 0.0555], ["Si", 0.9994, 0.8333, 0.0555], ["Si", 0.9999, 0.3335, 0.055], ["C", 0.1667, 0.5, 0.0693], ["C", 0.3333, 0.8333, 0.0693], ["C", 0.1667, 1.0, 0.0693], ["C", 0.3333, 0.3333, 0.0693], ["C", 0.5, 0.6667, 0.0693], ["C", 0.5, 0.1667, 0.0693], ["C", 0.6667, 0.5, 0.0693], ["C", 0.8333, 0.8333, 0.0693], ["C", 0.6667, 1.0, 0.0693], ["C", 0.8333, 0.3333, 0.0693], ["C", 0.0, 0.6667, 0.0693], ["C", 0.0, 0.1667, 0.0693], ["Si", 0.1667, 0.5, 0.1111], ["Si", 0.3333, 0.8333, 0.1111], ["Si", 0.1667, 1.0, 0.1111], ["Si", 0.3333, 0.3333, 0.1111], ["Si", 0.5, 0.6667, 0.1111], ["Si", 0.5, 0.1667, 0.1111], ["Si", 0.6667, 0.5, 0.1111], ["Si", 0.8333, 0.8333, 0.1111], ["Si", 0.6667, 1.0, 0.1111], ["Si", 0.8333, 0.3333, 0.1111], ["Si", 0.0, 0.6667, 0.1111], ["Si", 0.0, 0.1667, 0.1111], ["C", 0.1667, 0.6667, 0.125], ["C", 0.3333, 0.0, 0.125], ["C", 0.1667, 0.1667, 0.125], ["C", 0.3333, 0.5, 0.125], ["C", 0.5, 0.8333, 0.125], ["C", 0.5, 0.3333, 0.125], ["C", 0.6667, 0.6667, 0.125], ["C", 0.8333, 0.0, 0.125], ["C", 0.6667, 0.1667, 0.125], ["C", 0.8333, 0.5, 0.125], ["C", 0.0, 0.8333, 0.125], ["C", 0.0, 0.3333, 0.125], ["Si", 0.1667, 0.6667, 0.1667], ["Si", 0.3333, 0.0, 0.1667], ["Si", 0.1667, 0.1667, 0.1667], ["Si", 0.3333, 0.5, 0.1667], ["Si", 0.5, 0.8333, 0.1667], ["Si", 0.5, 0.3333, 0.1667], ["Si", 0.6667, 0.6667, 0.1667], ["Si", 0.8333, 0.0, 0.1667], ["Si", 0.6667, 0.1667, 0.1667], ["Si", 0.8333, 0.5, 0.1667], ["Si", 0.0, 0.8333, 0.1667], ["Si", 0.0, 0.3333, 0.1667], ["C", 1.0, 0.5, 0.1805], ["C", 0.1667, 0.8333, 0.1805], ["C", 0.0, 0.0, 0.1805], ["C", 0.1667, 0.3333, 0.1805], ["C", 0.3333, 0.6667, 0.1805], ["C", 0.3333, 0.1667, 0.1805], ["C", 0.5, 0.5, 0.1805], ["C", 0.6667, 0.8333, 0.1805], ["C", 0.5, 1.0, 0.1805], ["C", 0.6667, 0.3333, 0.1805], ["C", 0.8333, 0.6667, 0.1805], ["C", 0.8333, 0.1667, 0.1805], ["Si", 1.0, 0.5, 0.2222], ["Si", 0.1667, 0.8333, 0.2222], ["Si", 0.0, 0.0, 0.2222], ["Si", 0.1667, 0.3333, 0.2222], ["Si", 0.3333, 0.6667, 0.2222], ["Si", 0.3333, 0.1667, 0.2222], ["Si", 0.5, 0.5, 0.2222], ["Si", 0.6667, 0.8333, 0.2222], ["Si", 0.5, 1.0, 0.2222], ["Si", 0.6667, 0.3333, 0.2222], ["Si", 0.8333, 0.6667, 0.2222], ["Si", 0.8333, 0.1667, 0.2222], ["C", 0.1667, 0.6667, 0.2362], ["C", 0.3333, 0.0, 0.2362], ["C", 0.1667, 0.1667, 0.2362], ["C", 0.3333, 0.5, 0.2362], ["C", 0.5, 0.8333, 0.2362], ["C", 0.5, 0.3333, 0.2362], ["C", 0.6667, 0.6667, 0.2362], ["C", 0.8333, 0.0, 0.2362], ["C", 0.6667, 0.1667, 0.2362], ["C", 0.8333, 0.5, 0.2362], ["C", 0.0, 0.8333, 0.2362], ["C", 0.0, 0.3333, 0.2362], ["H", 0.1667, 0.6667, 0.2598], ["H", 0.3333, 0.0, 0.2598], ["H", 0.1667, 0.1667, 0.2598], ["H", 0.3333, 0.5, 0.2598], ["H", 0.5, 0.8333, 0.2598], ["H", 0.5, 0.3333, 0.2598], ["H", 0.6667, 0.6667, 0.2598], ["H", 0.8333, 0.0, 0.2598], ["H", 0.6667, 0.1667, 0.2598], ["H", 0.8333, 0.5, 0.2598], ["H", 0.0, 0.8333, 0.2598], ["H", 0.0, 0.3333, 0.2598], ["Ta", 0.6321, 0.7173, 0.8394], ["O", 0.8569, 0.7075, 0.6406], ["O", 0.9937, 0.7572, 0.7999], ["O", 0.1602, 0.8324, 0.6411], ["O", 0.979, 0.1262, 0.7837], ["Ta", 0.4364, 0.2744, 0.7886], ["O", 0.5127, 0.769, 0.9156], ["O", 0.1517, 0.8407, 0.9638], ["O", 0.6109, 0.881, 0.8551], ["Ta", 0.7435, 0.7039, 0.7232], ["O", 0.3182, 0.0297, 0.9127], ["O", 0.881, 0.4418, 0.7895], ["O", 0.6093, 0.837, 0.8033], ["O", 0.1245, 0.6383, 0.9099], ["Ta", 0.8181, 0.5775, 0.7863], ["O", 0.8557, 0.5402, 0.9122], ["O", 0.3026, 0.3384, 0.6985], ["O", 0.1395, 0.5107, 0.8612], ["O", 0.6672, 0.0166, 0.6878], ["O", 0.1284, 0.4932, 0.6926], ["O", 0.7891, 0.769, 0.8631], ["O", 0.3209, 0.8591, 0.7019], ["O", 0.6577, 0.311, 0.6415], ["Ta", 0.5235, 0.6569, 0.6646], ["O", 0.9906, 0.0517, 0.8426], ["O", 0.8241, 0.1514, 0.9637], ["O", 0.3749, 0.5868, 0.8238], ["O", 0.0188, 0.5008, 0.6405], ["Ta", 0.1986, 0.8702, 0.7952], ["In", 0.9375, 0.9532, 0.8832], ["Ta", 0.4005, 0.0041, 0.7286], ["Ta", 0.0153, 0.6736, 0.9374], ["O", 0.5129, 0.9899, 0.9642], ["Ta", 0.3026, 0.4688, 0.8623], ["O", 0.5792, 0.1133, 0.8567], ["Ta", 0.9837, 0.4761, 0.8854], ["O", 0.5059, 0.5075, 0.9612], ["O", 0.1483, 0.3215, 0.641], ["In", 0.838, 0.0499, 0.7129], ["O", 0.2231, 0.0668, 0.8057], ["In", 0.3694, 0.5733, 0.9372], ["O", 0.5108, 0.0155, 0.6405], ["In", 0.5561, 0.7958, 0.759], ["O", 0.5709, 0.614, 0.7429], ["O", 0.0258, 0.0138, 0.6409], ["In", 0.2729, 0.4869, 0.7238], ["O", 0.1604, 0.0231, 0.6888], ["In", 0.9981, 0.1986, 0.9359], ["O", 0.1032, 0.4135, 0.7597], ["Ta", 0.5875, 0.9876, 0.8242], ["Ta", 0.9138, 0.2709, 0.7789], ["O", 0.4013, 0.9459, 0.811], ["O", 0.3447, 0.629, 0.7607], ["O", 0.1833, 0.6786, 0.8031], ["O", 0.0177, 0.8394, 0.9159], ["In", 0.2049, 0.6997, 0.6721], ["Ta", 0.9994, 0.8409, 0.6693], ["O", 0.6525, 0.3272, 0.9633], ["Ta", 0.613, 0.2945, 0.8629], ["O", 0.6492, 0.6166, 0.687], ["O", 0.5261, 0.9669, 0.7487], ["In", 0.5092, 0.1481, 0.9353], ["Ta", 0.6444, 0.9417, 0.9323], ["O", 0.4221, 0.6641, 0.6968], ["O", 0.3182, 0.6784, 0.9663], ["O", 0.8361, 0.1892, 0.64], ["O", 0.6188, 0.4173, 0.7774], ["O", 0.3279, 0.1531, 0.9635], ["O", 0.7436, 0.1467, 0.8061], ["O", 0.8276, 0.9942, 0.9153], ["O", 0.7659, 0.8798, 0.7425], ["O", 0.0828, 0.352, 0.8136], ["O", 0.8146, 0.4148, 0.8589], ["O", 0.8338, 0.1949, 0.7438], ["O", 0.6356, 0.0916, 0.9129], ["O", 0.0167, 0.1944, 0.6879], ["O", 0.1153, 0.1252, 0.9092], ["O", 0.8726, 0.8688, 0.6953], ["O", 0.5074, 0.154, 0.6993], ["O", 0.4773, 0.4986, 0.6395], ["O", 0.0044, 0.5321, 0.9651], ["Ta", 0.1136, 0.1721, 0.8143], ["O", 0.3457, 0.6697, 0.6414], ["O", 0.1724, 0.3489, 0.9626], ["Ta", 0.6337, 0.1552, 0.6703], ["O", 0.4048, 0.1562, 0.7568], ["O", 0.5122, 0.5628, 0.8654], ["O", 0.2225, 0.8835, 0.756], ["O", 0.6668, 0.8388, 0.9663], ["In", 0.6657, 0.4919, 0.9355], ["Ta", 0.1686, 0.018, 0.9342], ["O", 0.6507, 0.8206, 0.6414], ["O", 0.8215, 0.3098, 0.6877], ["O", 0.8362, 0.6584, 0.9629], ["Ta", 0.2265, 0.5365, 0.7945], ["O", 0.5613, 0.3293, 0.9014], ["O", 0.5107, 0.3012, 0.8305], ["O", 0.9545, 0.3209, 0.9052], ["O", 0.8487, 0.6404, 0.7468], ["O", 0.7068, 0.6368, 0.811], ["O", 0.3038, 0.3376, 0.788], ["Ta", 0.1987, 0.1955, 0.6709], ["O", 0.0202, 0.708, 0.6901], ["Ta", 0.986, 0.3431, 0.6683], ["O", 0.3258, 0.1919, 0.641], ["O", 0.2838, 0.4416, 0.9028], ["O", 0.0237, 0.0217, 0.9646], ["O", 0.2463, 0.2895, 0.8483]]}, "structure_after_r2scan": {"lattice_angstrom": [[9.228, 5.328, 0.0], [-9.228, 5.328, 0.0], [0.0, 0.0, 45.318]], "sites_fractional": [["Si", 0.0023, 0.4988, 0.6047], ["Si", 0.1657, 0.8303, 0.6054], ["Si", 0.0031, 0.0006, 0.6044], ["Si", 0.1636, 0.3299, 0.6042], ["Si", 0.3364, 0.6652, 0.6042], ["Si", 0.3324, 0.1682, 0.6047], ["Si", 0.4973, 0.4958, 0.6032], ["Si", 0.6654, 0.8305, 0.6047], ["Si", 0.5008, 0.9998, 0.6049], ["Si", 0.6643, 0.327, 0.6066], ["Si", 0.8358, 0.6693, 0.6045], ["Si", 0.8323, 0.1675, 0.6038], ["C", 0.1686, 0.6662, 0.5914], ["C", 0.3322, 0.9991, 0.5922], ["C", 0.1666, 0.1666, 0.5901], ["C", 0.3311, 0.4971, 0.5904], ["C", 0.5007, 0.8332, 0.5908], ["C", 0.501, 0.3315, 0.5911], ["C", 0.6663, 0.6645, 0.5908], ["C", 0.8335, 0.9987, 0.592], ["C", 0.6658, 0.1647, 0.5902], ["C", 0.833, 0.4983, 0.5927], ["C", 0.0025, 0.8339, 0.5904], ["C", 0.9997, 0.3327, 0.5902], ["Si", 0.167, 0.6667, 0.5494], ["Si", 0.3328, 0.9997, 0.5497], ["Si", 0.1666, 0.1667, 0.5489], ["Si", 0.3324, 0.4991, 0.549], ["Si", 0.5003, 0.8336, 0.5492], ["Si", 0.5004, 0.3328, 0.5493], ["Si", 0.6667, 0.6662, 0.5492], ["Si", 0.8331, 0.9996, 0.5496], ["Si", 0.6664, 0.1664, 0.5491], ["Si", 0.8328, 0.4992, 0.55], ["Si", 0.0009, 0.8337, 0.5491], ["Si", 1.0, 0.3333, 0.5489], ["C", 0.1667, 0.5, 0.5354], ["C", 0.3333, 0.8333, 0.5354], ["C", 0.1667, 1.0, 0.5354], ["C", 0.3333, 0.3333, 0.5354], ["C", 0.5, 0.6667, 0.5354], ["C", 0.5, 0.1667, 0.5354], ["C", 0.6667, 0.5, 0.5354], ["C", 0.8333, 0.8333, 0.5354], ["C", 0.6667, 1.0, 0.5354], ["C", 0.8333, 0.3333, 0.5354], ["C", 0.0, 0.6667, 0.5354], ["C", 0.0, 0.1667, 0.5354], ["Si", 0.1667, 0.5, 0.4936], ["Si", 0.3333, 0.8333, 0.4936], ["Si", 0.1667, 1.0, 0.4936], ["Si", 0.3333, 0.3333, 0.4936], ["Si", 0.5, 0.6667, 0.4936], ["Si", 0.5, 0.1667, 0.4936], ["Si", 0.6667, 0.5, 0.4936], ["Si", 0.8333, 0.8333, 0.4936], ["Si", 0.6667, 1.0, 0.4936], ["Si", 0.8333, 0.3333, 0.4936], ["Si", 0.0, 0.6667, 0.4936], ["Si", 0.0, 0.1667, 0.4936], ["C", 0.1667, 0.6667, 0.4797], ["C", 0.3333, 0.0, 0.4797], ["C", 0.1667, 0.1667, 0.4797], ["C", 0.3333, 0.5, 0.4797], ["C", 0.5, 0.8333, 0.4797], ["C", 0.5, 0.3333, 0.4797], ["C", 0.6667, 0.6667, 0.4797], ["C", 0.8333, 0.0, 0.4797], ["C", 0.6667, 0.1667, 0.4797], ["C", 0.8333, 0.5, 0.4797], ["C", 0.0, 0.8333, 0.4797], ["C", 0.0, 0.3333, 0.4797], ["Si", 0.1667, 0.6667, 0.438], ["Si", 0.3333, 0.0, 0.438], ["Si", 0.1667, 0.1667, 0.438], ["Si", 0.3333, 0.5, 0.438], ["Si", 0.5, 0.8333, 0.438], ["Si", 0.5, 0.3333, 0.438], ["Si", 0.6667, 0.6667, 0.438], ["Si", 0.8333, 0.0, 0.438], ["Si", 0.6667, 0.1667, 0.438], ["Si", 0.8333, 0.5, 0.438], ["Si", 0.0, 0.8333, 0.438], ["Si", 0.0, 0.3333, 0.438], ["C", 1.0, 0.5, 0.4243], ["C", 0.1667, 0.8333, 0.4243], ["C", 0.0, 0.0, 0.4243], ["C", 0.1667, 0.3333, 0.4243], ["C", 0.3333, 0.6667, 0.4243], ["C", 0.3333, 0.1667, 0.4243], ["C", 0.5, 0.5, 0.4243], ["C", 0.6667, 0.8333, 0.4243], ["C", 0.5, 1.0, 0.4243], ["C", 0.6667, 0.3333, 0.4243], ["C", 0.8333, 0.6667, 0.4243], ["C", 0.8333, 0.1667, 0.4243], ["Si", 1.0, 0.5, 0.3825], ["Si", 0.1667, 0.8333, 0.3825], ["Si", 0.0, 0.0, 0.3825], ["Si", 0.1667, 0.3333, 0.3825], ["Si", 0.3333, 0.6667, 0.3825], ["Si", 0.3333, 0.1667, 0.3825], ["Si", 0.5, 0.5, 0.3825], ["Si", 0.6667, 0.8333, 0.3825], ["Si", 0.5, 1.0, 0.3825], ["Si", 0.6667, 0.3333, 0.3825], ["Si", 0.8333, 0.6667, 0.3825], ["Si", 0.8333, 0.1667, 0.3825], ["C", 0.1667, 0.6667, 0.3686], ["C", 0.3333, 0.0, 0.3686], ["C", 0.1667, 0.1667, 0.3686], ["C", 0.3333, 0.5, 0.3686], ["C", 0.5, 0.8333, 0.3686], ["C", 0.5, 0.3333, 0.3686], ["C", 0.6667, 0.6667, 0.3686], ["C", 0.8333, 0.0, 0.3686], ["C", 0.6667, 0.1667, 0.3686], ["C", 0.8333, 0.5, 0.3686], ["C", 0.0, 0.8333, 0.3686], ["C", 0.0, 0.3333, 0.3686], ["H", 0.1667, 0.6667, 0.3449], ["H", 0.3333, 0.0, 0.3449], ["H", 0.1667, 0.1667, 0.3449], ["H", 0.3333, 0.5, 0.3449], ["H", 0.5, 0.8333, 0.3449], ["H", 0.5, 0.3333, 0.3449], ["H", 0.6667, 0.6667, 0.3449], ["H", 0.8333, 0.0, 0.3449], ["H", 0.6667, 0.1667, 0.3449], ["H", 0.8333, 0.5, 0.3449], ["H", 0.0, 0.8333, 0.3449], ["H", 0.0, 0.3333, 0.3449], ["Si", 0.0, 0.502, 0.0012], ["Si", 0.1656, 0.8341, 0.0009], ["Si", 0.0011, 0.0026, 0.0006], ["Si", 0.1679, 0.3368, 0.9991], ["Si", 0.3313, 0.6695, 0.001], ["Si", 0.3299, 0.1656, 0.0003], ["Si", 0.5015, 0.5023, 0.9984], ["Si", 0.6667, 0.8352, 0.0005], ["Si", 0.5017, 0.9968, 0.0003], ["Si", 0.6652, 0.3326, 0.0004], ["Si", 0.8336, 0.6657, 0.9992], ["Si", 0.8304, 0.1647, 0.9994], ["C", 0.1653, 0.6687, 0.0149], ["C", 0.3343, 0.9999, 0.0133], ["C", 0.167, 0.1694, 0.0141], ["C", 0.3352, 0.502, 0.013], ["C", 0.5001, 0.833, 0.0148], ["C", 0.4981, 0.334, 0.013], ["C", 0.6677, 0.667, 0.0127], ["C", 0.8341, 0.0007, 0.0141], ["C", 0.6656, 0.1665, 0.0138], ["C", 0.8315, 0.4993, 0.014], ["C", 0.9985, 0.8335, 0.0136], ["C", 0.999, 0.3334, 0.013], ["Si", 0.1664, 0.6673, 0.056], ["Si", 0.3336, 0.9997, 0.0554], ["Si", 0.1668, 0.1675, 0.0555], ["Si", 0.334, 0.5001, 0.0551], ["Si", 0.5001, 0.8334, 0.0559], ["Si", 0.4992, 0.3336, 0.0552], ["Si", 0.6668, 0.6665, 0.0551], ["Si", 0.8336, 0.0002, 0.0555], ["Si", 0.6667, 0.1666, 0.0554], ["Si", 0.8328, 0.4998, 0.0556], ["Si", 0.9991, 0.8329, 0.0555], ["Si", 0.9996, 0.3329, 0.0551], ["C", 0.1667, 0.5, 0.0693], ["C", 0.3333, 0.8333, 0.0693], ["C", 0.1667, 1.0, 0.0693], ["C", 0.3333, 0.3333, 0.0693], ["C", 0.5, 0.6667, 0.0693], ["C", 0.5, 0.1667, 0.0693], ["C", 0.6667, 0.5, 0.0693], ["C", 0.8333, 0.8333, 0.0693], ["C", 0.6667, 1.0, 0.0693], ["C", 0.8333, 0.3333, 0.0693], ["C", 0.0, 0.6667, 0.0693], ["C", 0.0, 0.1667, 0.0693], ["Si", 0.1667, 0.5, 0.1111], ["Si", 0.3333, 0.8333, 0.1111], ["Si", 0.1667, 1.0, 0.1111], ["Si", 0.3333, 0.3333, 0.1111], ["Si", 0.5, 0.6667, 0.1111], ["Si", 0.5, 0.1667, 0.1111], ["Si", 0.6667, 0.5, 0.1111], ["Si", 0.8333, 0.8333, 0.1111], ["Si", 0.6667, 1.0, 0.1111], ["Si", 0.8333, 0.3333, 0.1111], ["Si", 0.0, 0.6667, 0.1111], ["Si", 0.0, 0.1667, 0.1111], ["C", 0.1667, 0.6667, 0.125], ["C", 0.3333, 0.0, 0.125], ["C", 0.1667, 0.1667, 0.125], ["C", 0.3333, 0.5, 0.125], ["C", 0.5, 0.8333, 0.125], ["C", 0.5, 0.3333, 0.125], ["C", 0.6667, 0.6667, 0.125], ["C", 0.8333, 0.0, 0.125], ["C", 0.6667, 0.1667, 0.125], ["C", 0.8333, 0.5, 0.125], ["C", 0.0, 0.8333, 0.125], ["C", 0.0, 0.3333, 0.125], ["Si", 0.1667, 0.6667, 0.1667], ["Si", 0.3333, 0.0, 0.1667], ["Si", 0.1667, 0.1667, 0.1667], ["Si", 0.3333, 0.5, 0.1667], ["Si", 0.5, 0.8333, 0.1667], ["Si", 0.5, 0.3333, 0.1667], ["Si", 0.6667, 0.6667, 0.1667], ["Si", 0.8333, 0.0, 0.1667], ["Si", 0.6667, 0.1667, 0.1667], ["Si", 0.8333, 0.5, 0.1667], ["Si", 0.0, 0.8333, 0.1667], ["Si", 0.0, 0.3333, 0.1667], ["C", 1.0, 0.5, 0.1805], ["C", 0.1667, 0.8333, 0.1805], ["C", 0.0, 0.0, 0.1805], ["C", 0.1667, 0.3333, 0.1805], ["C", 0.3333, 0.6667, 0.1805], ["C", 0.3333, 0.1667, 0.1805], ["C", 0.5, 0.5, 0.1805], ["C", 0.6667, 0.8333, 0.1805], ["C", 0.5, 1.0, 0.1805], ["C", 0.6667, 0.3333, 0.1805], ["C", 0.8333, 0.6667, 0.1805], ["C", 0.8333, 0.1667, 0.1805], ["Si", 1.0, 0.5, 0.2222], ["Si", 0.1667, 0.8333, 0.2222], ["Si", 0.0, 0.0, 0.2222], ["Si", 0.1667, 0.3333, 0.2222], ["Si", 0.3333, 0.6667, 0.2222], ["Si", 0.3333, 0.1667, 0.2222], ["Si", 0.5, 0.5, 0.2222], ["Si", 0.6667, 0.8333, 0.2222], ["Si", 0.5, 1.0, 0.2222], ["Si", 0.6667, 0.3333, 0.2222], ["Si", 0.8333, 0.6667, 0.2222], ["Si", 0.8333, 0.1667, 0.2222], ["C", 0.1667, 0.6667, 0.2362], ["C", 0.3333, 0.0, 0.2362], ["C", 0.1667, 0.1667, 0.2362], ["C", 0.3333, 0.5, 0.2362], ["C", 0.5, 0.8333, 0.2362], ["C", 0.5, 0.3333, 0.2362], ["C", 0.6667, 0.6667, 0.2362], ["C", 0.8333, 0.0, 0.2362], ["C", 0.6667, 0.1667, 0.2362], ["C", 0.8333, 0.5, 0.2362], ["C", 0.0, 0.8333, 0.2362], ["C", 0.0, 0.3333, 0.2362], ["H", 0.1667, 0.6667, 0.2598], ["H", 0.3333, 0.0, 0.2598], ["H", 0.1667, 0.1667, 0.2598], ["H", 0.3333, 0.5, 0.2598], ["H", 0.5, 0.8333, 0.2598], ["H", 0.5, 0.3333, 0.2598], ["H", 0.6667, 0.6667, 0.2598], ["H", 0.8333, 0.0, 0.2598], ["H", 0.6667, 0.1667, 0.2598], ["H", 0.8333, 0.5, 0.2598], ["H", 0.0, 0.8333, 0.2598], ["H", 0.0, 0.3333, 0.2598], ["Ta", 0.6532, 0.675, 0.8423], ["O", 0.8544, 0.6976, 0.6399], ["O", 0.0197, 0.71, 0.8065], ["O", 0.1532, 0.8147, 0.6425], ["O", 0.0063, 0.0952, 0.7839], ["Ta", 0.4624, 0.2269, 0.7967], ["O", 0.5047, 0.7757, 0.9154], ["O", 0.1524, 0.8361, 0.9638], ["O", 0.6683, 0.8582, 0.8555], ["Ta", 0.7887, 0.6885, 0.7212], ["O", 0.3169, 0.0267, 0.9128], ["O", 0.9063, 0.4026, 0.7897], ["O", 0.6228, 0.7857, 0.8048], ["O", 0.1349, 0.6313, 0.9097], ["Ta", 0.8442, 0.5423, 0.7892], ["O", 0.8658, 0.5295, 0.9125], ["O", 0.3029, 0.3217, 0.6965], ["O", 0.1484, 0.4855, 0.862], ["O", 0.6707, 0.0068, 0.6861], ["O", 0.1246, 0.4873, 0.6929], ["O", 0.8038, 0.7221, 0.8685], ["O", 0.2995, 0.8379, 0.7035], ["O", 0.6513, 0.2999, 0.642], ["Ta", 0.5367, 0.6486, 0.6652], ["O", 0.9945, 0.0152, 0.8429], ["O", 0.8196, 0.1506, 0.9635], ["O", 0.3905, 0.5487, 0.8257], ["O", 0.0205, 0.4955, 0.641], ["Ta", 0.2211, 0.8301, 0.7985], ["In", 0.9128, 0.9296, 0.8836], ["Ta", 0.4138, 0.9671, 0.7321], ["Ta", 0.0223, 0.664, 0.9371], ["O", 0.5121, 0.9937, 0.9638], ["Ta", 0.309, 0.4367, 0.8638], ["O", 0.6122, 0.0628, 0.8563], ["Ta", 0.9949, 0.4636, 0.8858], ["O", 0.5088, 0.5089, 0.9609], ["O", 0.1455, 0.3133, 0.6407], ["In", 0.8335, 0.0241, 0.7121], ["O", 0.2348, 0.0205, 0.8098], ["In", 0.3654, 0.5671, 0.9374], ["O", 0.5057, 0.0063, 0.6409], ["In", 0.5877, 0.7475, 0.76], ["O", 0.6219, 0.5829, 0.7429], ["O", 0.0215, 0.0056, 0.6404], ["In", 0.2697, 0.4643, 0.7217], ["O", 0.1524, 0.0079, 0.6877], ["In", 0.9972, 0.1869, 0.9379], ["O", 0.1237, 0.3753, 0.759], ["Ta", 0.6146, 0.9482, 0.8244], ["Ta", 0.9346, 0.2355, 0.779], ["O", 0.4224, 0.9023, 0.8129], ["O", 0.3768, 0.5763, 0.7605], ["O", 0.2126, 0.6385, 0.8001], ["O", 0.018, 0.8272, 0.9162], ["In", 0.2231, 0.6904, 0.6711], ["Ta", 0.995, 0.8304, 0.6683], ["O", 0.6564, 0.3314, 0.964], ["Ta", 0.6214, 0.2279, 0.8723], ["O", 0.6568, 0.6064, 0.6874], ["O", 0.5341, 0.9035, 0.7448], ["In", 0.4994, 0.1552, 0.9386], ["Ta", 0.6344, 0.9455, 0.9321], ["O", 0.419, 0.6466, 0.6957], ["O", 0.3188, 0.6776, 0.9659], ["O", 0.8352, 0.1865, 0.6398], ["O", 0.6411, 0.375, 0.7858], ["O", 0.3201, 0.1495, 0.9637], ["O", 0.7624, 0.1014, 0.8038], ["O", 0.8132, 0.9945, 0.9142], ["O", 0.798, 0.8566, 0.7418], ["O", 0.1041, 0.3178, 0.8136], ["O", 0.8119, 0.3677, 0.8632], ["O", 0.8466, 0.1679, 0.744], ["O", 0.623, 0.105, 0.9102], ["O", 0.0133, 0.186, 0.6875], ["O", 0.0992, 0.1062, 0.9089], ["O", 0.8608, 0.8622, 0.6901], ["O", 0.5062, 0.1236, 0.7027], ["O", 0.4827, 0.4932, 0.6394], ["O", 0.0059, 0.524, 0.9653], ["Ta", 0.1313, 0.1326, 0.8162], ["O", 0.3513, 0.6636, 0.6404], ["O", 0.1726, 0.3455, 0.963], ["Ta", 0.6291, 0.1436, 0.671], ["O", 0.4436, 0.1104, 0.7643], ["O", 0.5194, 0.5307, 0.8687], ["O", 0.2363, 0.8504, 0.759], ["O", 0.6614, 0.843, 0.9649], ["In", 0.6716, 0.4931, 0.9344], ["Ta", 0.1618, 0.0072, 0.9336], ["O", 0.6526, 0.8124, 0.641], ["O", 0.8163, 0.3012, 0.6881], ["O", 0.8396, 0.6553, 0.9624], ["Ta", 0.2537, 0.4944, 0.794], ["O", 0.567, 0.3199, 0.9041], ["O", 0.5158, 0.233, 0.8389], ["O", 0.9679, 0.3167, 0.9079], ["O", 0.876, 0.6173, 0.7521], ["O", 0.7343, 0.6047, 0.8142], ["O", 0.3308, 0.2922, 0.7934], ["Ta", 0.1916, 0.1812, 0.6695], ["O", 0.9569, 0.6893, 0.6965], ["Ta", 0.9804, 0.3331, 0.6687], ["O", 0.3228, 0.1825, 0.6405], ["O", 0.2931, 0.4254, 0.9046], ["O", 0.0185, 0.0157, 0.9645], ["O", 0.249, 0.2529, 0.8517]]}, "definitions": "The barrier for holes is the channel's valence edge less the insulator's, and that for electrons is the insulator's conduction edge less the channel's. By our own rule, the glass's valence edge passes over one filled level for every 20 anions, which in oxides usually puts it 0.2 to 0.7 eV under the highest, and with nitrogen can put it further. Its conduction edge passes over up to as many empty levels that are spread over fewer than ten atoms.", "run_times": ["r²SCAN and HSE06 on the channel's crystal (8 atoms): 8 s on 16 vCPUs (Intel Xeon).", "melt, quench and vibrations of the glass with PET-MAD, 6 runs (96 atoms): 2,368 to 2,606 s each on 4 vCPUs (AMD EPYC).", "r²SCAN relaxation of the glass in the DFT code, 6 runs (96 atoms): 243 to 528 s each on 16 vCPUs (AMD EPYC).", "levels of the glass in the DFT code, once with HSE06 and twice with dielectric-dependent PBE0, 6 runs (96 atoms): 219 to 619 s each on 16 vCPUs (AMD EPYC, Intel Xeon).", "melt and quench of the insulator on the channel with PET-MAD, 10 runs (276 atoms): 1,402 to 4,971 s each on 16 vCPUs (AMD EPYC, Intel Xeon).", "r²SCAN relaxation of the stack in the DFT code, 10 runs (372 atoms): 168 to 1,017 s each on 16 vCPUs (AMD EPYC, Intel Xeon)."]}